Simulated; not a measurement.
{"material": "amorphous SiO₂/largely crystalline HfO₂ with an oxide layer of 50% P and 50% Tc", "family": "dipole layers between amorphous silica and largely crystalline hafnia", "design": {"dopant": "P", "codopant": "Tc", "share": 50}, "added_cations_1e14_per_cm2": {"P": 3.63, "Tc": 3.63}, "method": "Learned potentials made this structure. NEP89 quenched the two films, and PET-MAD relaxed them, and then, with every mass set to 25 u, melted the middle of the stack at 5000 K, held it at 3200 K for 4.5 ps, cooled it to 1400 K in 9 ps and then to 100 K, and relaxed it. r²SCAN at 500 eV (PAW, Γ point, dipole correction) then relaxed it for up to 12 steps, towards 0.12 eV/Å. Atoms tagged 0 stayed where the potentials put them, and those tagged 2 moved as one body. The undoped stacks' and crystalline oxides' values were calculated beforehand in the DFT code, with the same PAW files. A threshold shift is the vacuum step of a blank, which is the same stack with a layer of HfO₂, less this stack's. In trials with P alone, no chain of bonds joined the silica to the hafnia in 3 of 16 cells. The shift of such a cell is that of two separate faces with the oxide between them, and not of a bonded gate stack. In trials with Tc alone, no chain of bonds joined the silica to the hafnia in 8 of 11 cells. The shift of such a cell is that of two separate faces with the oxide between them, and not of a bonded gate stack.", "check_against_measurements": "This method missed its check: for six elements, differences between mean shifts were 0.32 V off, where 0.25 was allowed and predicting no change gives 0.44. That supports a large change's direction, and not its size. The other quantities are unchecked. No measured shift was compared for P. No measured shift was compared for Tc.", "limits": "There is no silicon channel, gate metal or fixed charge, and the layer was put at the interface by hand. The potentials have no explicit long-range electrostatics. PET-MAD's energies favour large dipoles more than r²SCAN's do, so it probably exaggerates differences between layers. The slab's free faces can set its gap. The melt's height is fixed by an assumed volume for each oxide, which the added thickness mostly repeats.", "note": "This is one small glass. Its step scatters from glass to glass by 0.6 to 1.2 V, depending on the layer, so only the mean of many is a prediction. A state's shares are as the DFT code divides it among the atoms, and another division would give other shares.", "zero_of_the_shifts": "The blank only adds HfO₂ to HfO₂, which should shift nothing, yet its vacuum step lies 0.26 ± 0.05 V from that of the stack with no layer, for an unknown cause. So the zero of these shifts is unsure by about that much, and those from the blank were mostly more negative than the measured ones.", "r2SCAN": {"vacuum_step_hafnia_less_silica_eV": -1.123, "slab_gap_eV": 1.612, "highest_filled_state_shares": {"O": 0.93, "Si": 0.0, "Hf": 0.05, "P": 0.0, "Tc": 0.01}, "lowest_empty_state_shares": {"O": 0.46, "Si": 0.01, "Hf": 0.01, "P": 0.0, "Tc": 0.51}, "threshold_shift_V": -0.172, "largest_force_left_eV_per_angstrom": 0.289, "dopants": {"P": {"effective_coordination_number": 3.9, "oxygen_bond_angstrom": 1.535, "share_of_its_oxygens_on_Si": 0.25, "share_of_its_oxygens_on_Hf": 0.5}, "Tc": {"effective_coordination_number": 3.71, "oxygen_bond_angstrom": 1.724, "share_of_its_oxygens_on_Si": 0.06, "share_of_its_oxygens_on_Hf": 0.38}}, "Si_O_Si_bridges": 45, "oxygens_on_one_Si": 6, "O_O_bonds": 0}, "structure_from_the_learned_potentials": {"cell_angstrom": [10.5, 10.5, 31.0], "elements": "O O Si O O O O Si O O O Si O O O Si O Si Si O O O O O O O Si O Si Si O O O Si O O Si O Si O Si O O O O Si O O Si O Si O O O O Si O O Si O O Si Si O O Si Si O Si Si O O O O Hf O O O O O O O O O Hf Hf O Hf Hf O O Hf O Hf O O O Hf O Hf Hf O O O O O O Hf Hf O O O Hf Hf O O Hf O Hf O O Hf O O O Hf O O O O Hf Hf O Hf O O O Hf O O O O Hf Hf O O O O P P O O O O O Tc O O O P O Tc O Tc O O O O O O O O O Tc P O", "tags": "10001001100001100100101100100110101011111001100111110011100001001111001122121112221222121112211211212121222122111212121122221221111222112111212111111111111111111111111111111111", "positions_angstrom": [[6.398, 9.044, 9.708], [10.329, 9.98, 5.285], [3.38, 1.358, 5.988], [6.757, 5.049, 8.182], [0.701, 9.179, 9.725], [6.169, 8.656, 5.485], [4.841, 9.188, 7.667], [3.533, 8.872, 11.495], [3.92, 10.077, 12.582], [3.032, 5.545, 5.06], [8.821, 7.913, 5.361], [7.364, 7.682, 6.028], [7.902, 3.769, 6.213], [8.549, 7.466, 9.997], [3.049, 1.875, 10.197], [0.332, 0.782, 6.103], [10.494, 8.426, 7.393], [4.165, 2.064, 9.003], [10.331, 9.633, 8.482], [9.469, 2.91, 8.209], [9.366, 4.307, 10.508], [4.723, 3.605, 8.809], [5.716, 5.751, 10.464], [5.308, 0.918, 9.243], [10.488, 4.592, 6.505], [1.016, 7.548, 5.094], [10.281, 3.508, 9.477], [3.54, 8.05, 5.722], [9.413, 3.357, 6.648], [5.78, 6.673, 11.811], [2.007, 2.405, 12.554], [0.295, 0.471, 7.707], [0.488, 2.316, 10.289], [10.304, 8.426, 5.763], [4.557, 7.704, 11.746], [1.853, 0.997, 5.668], [0.712, 9.25, 11.33], [7.153, 7.497, 12.109], [6.861, 2.834, 12.046], [7.06, 1.306, 12.245], [1.719, 1.694, 11.105], [9.912, 2.078, 5.781], [6.963, 6.157, 5.724], [6.738, 3.374, 10.464], [0.898, 4.582, 8.975], [3.625, 4.202, 5.826], [1.872, 6.428, 7.225], [2.018, 8.382, 11.794], [7.774, 8.522, 9.039], [3.762, 9.457, 10.019], [6.0, 4.433, 9.506], [9.868, 2.914, 18.296], [3.558, 1.579, 7.595], [3.666, 2.724, 5.136], [1.178, 0.268, 11.644], [5.09, 9.813, 9.139], [5.386, 5.834, 13.136], [4.324, 0.111, 5.521], [2.386, 6.914, 5.742], [5.187, 4.408, 6.193], [7.48, 7.823, 7.628], [8.711, 7.505, 11.617], [4.714, 9.126, 6.066], [2.556, 3.998, 7.049], [9.798, 8.712, 11.942], [9.374, 4.593, 12.096], [4.594, 4.475, 13.45], [6.344, 9.449, 14.101], [6.7, 4.818, 6.57], [1.29, 4.928, 7.461], [9.351, 6.191, 12.281], [8.764, 9.797, 8.862], [6.385, 5.697, 25.876], [1.134, 8.451, 24.115], [4.544, 0.345, 21.688], [1.126, 5.724, 23.924], [4.688, 1.209, 17.924], [1.113, 9.663, 20.18], [4.624, 2.056, 20.508], [4.638, 8.453, 24.104], [4.637, 0.478, 23.919], [6.385, 0.447, 25.871], [5.847, 8.543, 17.076], [2.882, 5.699, 25.87], [9.887, 9.571, 24.413], [8.133, 1.734, 25.508], [2.852, 4.312, 22.283], [8.133, 6.983, 25.506], [1.171, 0.394, 21.799], [8.576, 2.416, 21.369], [7.081, 2.063, 17.522], [4.634, 1.736, 25.502], [4.633, 3.202, 24.113], [9.733, 8.58, 20.173], [6.368, 4.588, 22.296], [9.884, 8.136, 25.94], [1.26, 4.487, 17.255], [8.176, 0.545, 21.673], [6.382, 8.139, 25.927], [4.606, 5.378, 21.706], [4.634, 6.988, 25.497], [0.787, 1.6, 16.388], [6.382, 2.888, 25.937], [2.43, 1.76, 18.82], [1.13, 3.199, 24.112], [9.882, 5.694, 25.876], [8.14, 8.448, 24.115], [2.664, 5.314, 18.38], [9.88, 4.318, 24.406], [9.881, 2.886, 25.933], [8.666, 7.561, 21.478], [9.956, 4.74, 22.181], [8.036, 5.744, 21.685], [2.881, 4.319, 24.406], [9.9, 9.974, 22.32], [2.888, 8.138, 25.927], [3.907, 8.183, 17.19], [9.888, 0.446, 25.885], [2.752, 2.901, 20.64], [2.89, 1.548, 22.12], [2.882, 2.887, 25.933], [2.887, 9.571, 24.402], [8.14, 0.472, 23.928], [4.636, 5.723, 23.92], [3.836, 4.667, 19.971], [1.133, 1.735, 25.505], [2.889, 0.447, 25.869], [8.049, 7.605, 15.914], [3.136, 6.796, 21.652], [6.405, 10.328, 22.314], [9.796, 3.478, 20.274], [6.384, 4.32, 24.407], [8.131, 3.195, 24.113], [1.131, 6.985, 25.504], [3.881, 8.85, 15.18], [2.939, 10.045, 17.444], [8.132, 5.722, 23.924], [1.272, 5.705, 21.797], [4.762, 0.992, 14.924], [2.815, 9.587, 22.202], [1.13, 0.476, 23.924], [4.596, 7.538, 19.113], [6.391, 9.571, 24.402], [2.681, 8.337, 20.391], [8.095, 3.821, 12.691], [1.554, 3.536, 14.8], [5.388, 3.301, 12.728], [1.3, 4.57, 20.026], [1.701, 3.71, 13.346], [3.359, 0.612, 18.46], [0.409, 4.265, 12.676], [9.466, 3.534, 15.66], [2.974, 4.592, 12.999], [9.059, 7.931, 18.344], [4.52, 4.304, 15.065], [7.7, 8.491, 17.276], [8.969, 10.338, 20.018], [2.348, 7.338, 18.479], [6.786, 0.963, 19.965], [5.738, 7.943, 20.096], [8.118, 10.058, 16.911], [4.782, 10.003, 14.186], [6.346, 3.687, 19.423], [0.181, 3.121, 16.723], [8.636, 5.038, 19.99], [4.921, 8.752, 21.105], [3.689, 6.234, 16.552], [4.122, 4.109, 17.486], [3.663, 10.255, 19.733], [6.899, 8.576, 19.409], [0.842, 7.319, 20.804], [6.144, 5.508, 16.635], [6.114, 6.627, 20.846], [6.113, 2.123, 18.891], [4.782, 5.018, 16.428], [0.795, 2.167, 20.945]]}, "structure_after_r2SCAN": {"cell_angstrom": [10.5, 10.5, 31.0], "elements": "O O Si O O O O Si O O O Si O O O Si O Si Si O O O O O O O Si O Si Si O O O Si O O Si O Si O Si O O O O Si O O Si O Si O O O O Si O O Si O O Si Si O O Si Si O Si Si O O O O Hf O O O O O O O O O Hf Hf O Hf Hf O O Hf O Hf O O O Hf O Hf Hf O O O O O O Hf Hf O O O Hf Hf O O Hf O Hf O O Hf O O O Hf O O O O Hf Hf O Hf O O O Hf O O O O Hf Hf O O O O P P O O O O O Tc O O O P O Tc O Tc O O O O O O O O O Tc P O", "tags": "10001001100001100100101100100110101011111001100111110011100001001111001122121112221222121112211211212121222122111212121122221221111222112111212111111111111111111111111111111111", "positions_angstrom": [[6.409, 9.071, 9.695], [10.329, 9.98, 5.285], [3.38, 1.358, 5.988], [6.757, 5.049, 8.182], [0.718, 9.201, 9.732], [6.169, 8.656, 5.485], [4.841, 9.188, 7.667], [3.666, 8.992, 11.505], [4.294, 10.113, 12.509], [3.032, 5.545, 5.06], [8.821, 7.913, 5.361], [7.364, 7.682, 6.028], [7.902, 3.769, 6.213], [8.561, 7.459, 9.991], [3.067, 1.889, 10.184], [0.332, 0.782, 6.103], [10.494, 8.426, 7.393], [4.178, 2.061, 8.992], [10.331, 9.633, 8.482], [9.469, 2.91, 8.209], [9.323, 4.276, 10.499], [4.723, 3.605, 8.809], [5.869, 5.684, 10.492], [5.356, 0.948, 9.199], [10.488, 4.592, 6.505], [1.016, 7.548, 5.094], [10.276, 3.515, 9.47], [3.54, 8.05, 5.722], [9.413, 3.357, 6.648], [5.812, 6.748, 11.733], [2.035, 2.492, 12.492], [0.295, 0.471, 7.707], [0.499, 2.331, 10.269], [10.304, 8.426, 5.763], [4.563, 7.689, 11.462], [1.853, 0.997, 5.668], [0.787, 9.264, 11.341], [7.152, 7.619, 12.074], [6.68, 2.815, 12.024], [6.516, 1.264, 12.372], [1.732, 1.714, 11.081], [9.912, 2.078, 5.781], [6.963, 6.157, 5.724], [6.713, 3.234, 10.423], [0.881, 4.601, 8.976], [3.625, 4.202, 5.826], [1.872, 6.428, 7.225], [2.14, 8.517, 11.841], [7.78, 8.521, 9.037], [3.766, 9.578, 10.0], [6.029, 4.388, 9.497], [10.437, 3.24, 18.253], [3.558, 1.579, 7.595], [3.666, 2.724, 5.136], [1.159, 0.316, 11.648], [5.101, 9.842, 9.12], [5.351, 5.994, 13.082], [4.324, 0.111, 5.521], [2.386, 6.914, 5.742], [5.187, 4.408, 6.193], [7.48, 7.823, 7.628], [8.722, 7.492, 11.614], [4.714, 9.126, 6.066], [2.556, 3.998, 7.049], [9.895, 8.62, 11.94], [9.288, 4.511, 12.092], [4.518, 4.656, 13.333], [7.132, 9.972, 14.112], [6.7, 4.818, 6.57], [1.29, 4.928, 7.461], [9.173, 6.102, 12.297], [8.768, 9.799, 8.869], [7.099, 6.104, 25.689], [1.849, 8.858, 23.929], [5.241, 0.744, 21.509], [1.841, 6.13, 23.737], [5.453, 1.544, 17.786], [1.831, 10.054, 19.979], [5.356, 2.461, 20.323], [5.353, 8.86, 23.917], [5.352, 0.884, 23.732], [7.1, 0.854, 25.685], [6.617, 8.68, 16.799], [3.597, 6.105, 25.683], [10.602, 9.978, 24.226], [8.848, 2.14, 25.322], [3.572, 4.705, 22.09], [8.848, 7.389, 25.319], [1.885, 0.773, 21.608], [9.324, 2.829, 21.311], [7.578, 2.786, 17.209], [5.349, 2.142, 25.316], [5.348, 3.608, 23.926], [10.453, 8.989, 19.992], [7.074, 5.023, 22.11], [10.599, 8.542, 25.754], [1.848, 4.708, 17.097], [8.907, 0.958, 21.484], [7.097, 8.545, 25.741], [5.315, 5.774, 21.476], [5.349, 7.394, 25.31], [1.105, 1.825, 16.323], [7.097, 3.295, 25.75], [3.165, 2.119, 18.615], [1.845, 3.605, 23.926], [10.596, 6.1, 25.689], [8.855, 8.854, 23.928], [3.254, 5.663, 18.194], [10.594, 4.724, 24.219], [10.596, 3.293, 25.746], [9.325, 7.995, 21.264], [10.67, 5.173, 22.013], [8.733, 6.175, 21.497], [3.596, 4.726, 24.219], [10.617, 10.354, 22.13], [3.602, 8.544, 25.74], [4.641, 8.538, 16.868], [10.602, 0.852, 25.698], [3.454, 3.277, 20.441], [3.6, 1.95, 21.928], [3.596, 3.294, 25.746], [3.602, 9.977, 24.215], [8.855, 0.879, 23.741], [5.35, 6.129, 23.733], [4.479, 5.078, 19.765], [1.847, 2.141, 25.318], [3.604, 0.853, 25.683], [8.951, 8.185, 15.666], [3.853, 7.193, 21.45], [7.121, 10.793, 22.069], [10.504, 3.89, 20.188], [7.099, 4.726, 24.22], [8.846, 3.601, 23.926], [1.846, 7.391, 25.318], [4.746, 9.341, 14.952], [3.714, 10.371, 17.297], [8.846, 6.129, 23.737], [2.002, 6.114, 21.623], [5.307, 1.425, 14.769], [3.517, 9.979, 22.02], [1.844, 0.882, 23.737], [5.253, 8.08, 18.886], [7.106, 9.977, 24.215], [3.394, 8.722, 20.164], [8.057, 3.589, 12.633], [1.738, 3.676, 14.711], [5.276, 3.475, 12.581], [1.968, 4.96, 19.863], [1.716, 3.801, 13.252], [4.116, 0.975, 18.289], [0.339, 4.251, 12.682], [9.852, 3.861, 15.694], [2.914, 4.75, 12.824], [9.769, 8.339, 18.155], [4.511, 4.472, 14.934], [8.434, 8.904, 17.076], [9.698, 10.742, 19.836], [3.018, 7.666, 18.292], [7.667, 1.586, 19.641], [6.422, 8.386, 19.877], [8.682, 10.534, 16.883], [5.585, 10.553, 13.855], [6.984, 4.236, 19.305], [0.647, 3.401, 16.638], [9.336, 5.435, 19.827], [5.656, 9.146, 20.958], [4.289, 6.557, 16.35], [4.759, 4.454, 17.346], [4.36, 10.657, 19.6], [7.574, 9.04, 19.193], [1.547, 7.722, 20.644], [6.634, 5.573, 15.927], [6.788, 7.023, 20.555], [6.795, 2.696, 18.682], [5.227, 5.243, 16.11], [1.517, 2.542, 20.746]]}, "run_times": ["melt and quench of 2 cells with the learned potential PET-MAD, 64 runs (176 atoms): 3,109 to 8,227 s each on 4 vCPUs (AMD EPYC, Intel Xeon).", "r²SCAN relaxation, 126 runs (176 atoms): 161 to 2,006 s each on 16 vCPUs (AMD EPYC, Intel Xeon).", "HSE06 single point, 3 runs (176 atoms): 823 to 1,023 s each on 16 vCPUs (AMD EPYC)."]}